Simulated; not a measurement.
{"series": "Interstitial O, in a stack of monoclinic HfO₂(010) between W(110) electrodes, by its depth", "what_changes": "its depth", "about": "These values are gathered from the members' own records, and the series may have further members that aren't given here. A pair of members is compared in the methods that have both. The methods disagree on it if two put it in opposite orders, each by more than any stated margin, and it's otherwise too close to tell if one is within that margin. Signs are counted likewise. A percentage is null where the mean size is within the margin. Agreement between methods doesn't show that they're right.", "quantities": [{"quantity": "the formation energy at the electrode's Fermi level, with atoms from their elements, in eV", "methods_and_checks": ["Plane-wave PAW DFT, with waves that fade out about a cutoff of 510 eV and end at 561, a shifted 2×2×1 k-mesh and 0.2 eV of Gaussian smearing, extrapolated to none. The meta-GGA r²SCAN relaxed all the atoms, and so did the screened hybrid HSE06 for a defect that was put over 3.5 Å into the oxide. The other values, with the meta-GGA LAK's and the GGA PBEsol's, are single points on r²SCAN's structures. Each functional's last run had a search for lower electronic states, and a free spin unless a note says otherwise. A hybrid gives the oxide the widest gap of these, and is the least suited to the metal. Against 10 measured barriers for electrons, in stacks with stoichiometric interfaces, HSE06 was 1.34 eV off on average (42% of their size), mostly too low. That failed our check, as it did no better between like cases than predicting no change. Against 8 measured barriers for electrons, in stacks with oxidised interfaces, HSE06 was 0.80 eV off on average (25% of their size), mostly too low. That failed our check, as it did no better between like cases than predicting no change. A defect's shift of the barrier had the measured sign in 9 of 9 cases in HSE06, as a median over sites, though 7 of those medians were under 0.1 eV. No formation energy or size of a shift was checked. The cell is neutral, so any charge on the defect comes from the electrodes, whose Fermi level sets it. Every value is for this cell's 9.4 × 10¹³ defects per cm², with no correction to a lone defect. Inside the oxide that density favours smaller charges, lowers a positive defect's levels and raises a negative one's. No value has vibrations or temperature."], "members": [{"member": "2.5 Å inside the electrode from interface 1", "HSE06": 0.66, "LAK": 0.8, "r²SCAN": 0.29, "PBEsol": 0.06}, {"member": "1.7 Å from the electrode's outer plane at interface 1", "HSE06": -4.79, "LAK": -4.87, "r²SCAN": -5.07, "PBEsol": -4.88}, {"member": "10.2 Å from the electrode's outer plane at interface 2, in the monoclinic HfO₂", "note": "Its charge state is −2 in HSE06, LAK and r²SCAN. By a continuum model that is good to about a factor of two, with a charge of −2 its periodic copies raise the formation energy by roughly 0.3 eV, against a lone defect's between the same electrodes.", "HSE06": -1.21, "LAK": -1.46, "r²SCAN": -1.65}, {"member": "1.6 Å from the electrode's outer plane at interface 2", "HSE06": -4.09, "LAK": -4.29, "r²SCAN": -4.42, "PBEsol": -4.29}], "agreement": {"margin": 0.05, "all methods": {"on_each_member's_sign": {"agree": 4, "disagree": 0}, "on_each_pair's_order": {"agree": 6, "disagree": 0}}, "LAK against HSE06": {"on_each_member's_sign": {"agree": 4, "disagree": 0}, "on_each_pair's_order": {"agree": 6, "disagree": 0}, "mean_difference": -0.0975, "mean_absolute_difference_as_percent_of_the_mean_size": 6.2, "mean_absolute_difference_in_changes_between_members_as_percent_of_their_mean_size": 6.7}, "r²SCAN against HSE06": {"on_each_member's_sign": {"agree": 4, "disagree": 0}, "on_each_pair's_order": {"agree": 6, "disagree": 0}, "mean_difference": -0.355, "mean_absolute_difference_as_percent_of_the_mean_size": 13.2, "mean_absolute_difference_in_changes_between_members_as_percent_of_their_mean_size": 2.7}, "PBEsol against HSE06": {"on_each_member's_sign": {"agree": 3, "disagree": 0}, "on_each_pair's_order": {"agree": 3, "disagree": 0}, "mean_difference": -0.297, "mean_absolute_difference_as_percent_of_the_mean_size": 9.3, "mean_absolute_difference_in_changes_between_members_as_percent_of_their_mean_size": 9.4}}}, {"quantity": "the shift of the electron barrier at the nearer interface, in eV", "methods_and_checks": ["Plane-wave PAW DFT, with waves that fade out about a cutoff of 510 eV and end at 561, a shifted 2×2×1 k-mesh and 0.2 eV of Gaussian smearing, extrapolated to none. The meta-GGA r²SCAN relaxed all the atoms, and so did the screened hybrid HSE06 for a defect that was put over 3.5 Å into the oxide. The other values, with the meta-GGA LAK's and the GGA PBEsol's, are single points on r²SCAN's structures. Each functional's last run had a search for lower electronic states, and a free spin unless a note says otherwise. A hybrid gives the oxide the widest gap of these, and is the least suited to the metal. Against 10 measured barriers for electrons, in stacks with stoichiometric interfaces, HSE06 was 1.34 eV off on average (42% of their size), mostly too low. That failed our check, as it did no better between like cases than predicting no change. Against 8 measured barriers for electrons, in stacks with oxidised interfaces, HSE06 was 0.80 eV off on average (25% of their size), mostly too low. That failed our check, as it did no better between like cases than predicting no change. A defect's shift of the barrier had the measured sign in 9 of 9 cases in HSE06, as a median over sites, though 7 of those medians were under 0.1 eV. No formation energy or size of a shift was checked. The cell is neutral, so any charge on the defect comes from the electrodes, whose Fermi level sets it. Every value is for this cell's 9.4 × 10¹³ defects per cm², with no correction to a lone defect. Inside the oxide that density favours smaller charges, lowers a positive defect's levels and raises a negative one's. No value has vibrations or temperature."], "members": [{"member": "2.5 Å inside the electrode from interface 1", "HSE06": 0.03, "LAK": 0.06, "r²SCAN": 0.03, "PBEsol": 0.03}, {"member": "1.7 Å from the electrode's outer plane at interface 1", "HSE06": 0.07, "LAK": 0.09, "r²SCAN": 0.07, "PBEsol": 0.07}, {"member": "1.6 Å from the electrode's outer plane at interface 2", "HSE06": 0.07, "LAK": 0.05, "r²SCAN": 0.06, "PBEsol": 0.05}], "agreement": {"margin": 0.02, "all methods": {"on_each_member's_sign": {"agree": 3, "disagree": 0}, "on_each_pair's_order": {"agree": 1, "disagree": 0, "too_close_to_tell": 2}}, "LAK against HSE06": {"on_each_member's_sign": {"agree": 3, "disagree": 0}, "on_each_pair's_order": {"agree": 1, "disagree": 0, "too_close_to_tell": 2}, "mean_difference": 0.01, "mean_absolute_difference_as_percent_of_the_mean_size": 41.2, "mean_absolute_difference_in_changes_between_members_as_percent_of_their_mean_size": 125.0}, "r²SCAN against HSE06": {"on_each_member's_sign": {"agree": 3, "disagree": 0}, "on_each_pair's_order": {"agree": 2, "disagree": 0, "too_close_to_tell": 1}, "mean_difference": -0.00333, "mean_absolute_difference_as_percent_of_the_mean_size": 5.9, "mean_absolute_difference_in_changes_between_members_as_percent_of_their_mean_size": 25.0}, "PBEsol against HSE06": {"on_each_member's_sign": {"agree": 3, "disagree": 0}, "on_each_pair's_order": {"agree": 1, "disagree": 0, "too_close_to_tell": 2}, "mean_difference": -0.00667, "mean_absolute_difference_as_percent_of_the_mean_size": 11.8, "mean_absolute_difference_in_changes_between_members_as_percent_of_their_mean_size": 50.0}}}]}